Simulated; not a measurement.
{"formula": "Rb3Y3NpO8", "space_group": "R-3m", "property": "magnetic ground state among collinear orders", "method": {"name": "r²SCAN", "program": "dft", "known_error": "On compounds of Ce, Yb and the actinides in our tests, it told rightly whether a magnet has a net moment or is an antiferromagnet in 29 of 41, and gave moments to 30 of 43 that have no magnetic order."}, "notes": ["The moments are spins alone, and a site's is that within a sphere whose radius is about 0.4 of its atom's shortest bond.", "The values with spin–orbit coupling rest on a further run, with no atom moved and the spins started along c. All the others leave it out. A small change in an actinide's spin doesn't show that the coupling matters little.", "A partly filled 5f shell has several states in r²SCAN, and a calculation can end in one that is up to 0.1 eV per atom above the lowest, with another gap and another ranking of the magnetic orders.", "The moments on neptunium are the spins alone, without the orbital moment, which opposes the spin and is usually as large or larger. The real moments on neptunium, and their order, may be quite different, or they may vanish.", "r²SCAN puts the filled 5f levels of neptunium too high and the empty ones too low, so the real gap may be much wider than r²SCAN's, as it was by 1.5 to 2 eV in our tests of three dioxides.", "With spin–orbit coupling a gap in r²SCAN is usually too narrow, so it needn't be nearer the real one than the gap without."], "caution": "Some of these results are doubtful; see the notes after them.", "structure": {"cell": {"a": 6.963, "c": 19.771}, "sites": [["Rb", "9d", 0.5, 0, 0.5], ["Y", "9e", 0.5, 0, 0], ["Np", "3a", 0, 0, 0], ["O", "6c", 0, 0, 0.2766], ["O", "18h", 0.1626, 0.8374, 0.0557]], "relaxed_in": "r²SCAN", "starting_structure": "a calculated one from the Alexandria database"}, "values": {"magnetic_order": "ferromagnetic", "kind_of_order_is_decided_in_this_method": false, "net_moment_μB_per_formula_unit": 3.0, "magnetisation_T": 0.13, "site_moments_μB": {"Np": 2.59}, "with_spin_orbit": {"sizes_of_spin_moments_μB": {"Np": 2.45}, "net_spin_moment_μB_per_formula_unit": 2.86}, "without_it_on_the_same_k_points": {"sizes_of_spin_moments_μB": {"Np": 2.59}, "net_spin_moment_μB_per_formula_unit": 3.0}, "list_of_orders": [{"order": "spins opposed in 2/3 of the Np–Np pairs at 6.96 Å and 1/3 at 7.72 Å", "energy_meV_per_magnetic_atom": -0.2}, {"order": "spins opposed in none of the Np–Np pairs at 6.96 Å and all at 7.72 Å", "energy_meV_per_magnetic_atom": -0.1}, {"order": "parallel spins", "energy_meV_per_magnetic_atom": 0}, {"order": "spins opposed in 2/3 of the Np–Np pairs at 6.96 Å and 2/3 at 7.72 Å", "energy_meV_per_magnetic_atom": 0.0}]}, "ground_state": {"method": "r²SCAN", "program": "dft", "energy_above_hull_meV_per_atom": 37}, "notes_on_the_results": {"notes": ["By their coarse meshes of k-points, the list's energies can be several meV off.", "The lowest orders that were compared lie within 1 meV per magnetic atom of each other, so in this method the crystal would order only below about 10 K, if at all, unless other pairs of spins couple more strongly.", "The magnetic order is undecided, since the lowest states are too close to rank with confidence. One of them has opposed spins and no net moment, and the values are for another.", "No state is clearly lower than this one, of those found from five collinear starts. The list's distances and energies, per Np, are from rougher runs with fewer k-points, on the structure relaxed from parallel spins. With the full k-points, and relaxed only where that promised a gain, the best other state lies 0.1 meV per Np lower. That is so slight that parallel spins are shown by convention. The list leaves out the state without moments, which lies at +1684."]}}